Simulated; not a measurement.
{"formula": "Fe2ZrO5", "space_group": "Cmcm", "property": "magnetic ground state among collinear orders", "method": {"name": "r²SCAN+U (U = 2.5 eV on Fe)", "program": "dft", "known_error": "On oxides and halides with a U in our tests, it told rightly whether a magnet has a net moment or is an antiferromagnet in 158 of 184, missed measured ordered moments by 0.3 μB on average, and gave an order to 10 of 11 that really have none. Its competing phases and elements may have used any of our builds. Put on one zero, their energies agreed within 0.13 meV per atom in nine of ten, but about one magnetic run in fifty ended in another state."}, "notes": ["The moments are spins alone, and a site's is that within a sphere whose radius is about 0.4 of its atom's shortest bond.", "A label such as O2 counts that element's sites, in the structure's order.", "In our tests on oxides, the gap in r²SCAN with a U missed measured ones by 0.5 eV on average, and was about as often too wide as too narrow."], "caution": "Some of these results are doubtful; see the notes after them.", "structure": {"cell": {"a": 3.797, "b": 10.041, "c": 10.428}, "sites": [["Fe", "8f", 0, 0.1363, 0.0547], ["Zr", "4c", 0, 0.8099, 0.25], ["O", "4c", 0, 0.2308, 0.25], ["O", "8f", 0, 0.045, 0.6159], ["O", "8f", 0, 0.3076, 0.5697]], "relaxed_in": "r²SCAN+U (U = 2.5 eV on Fe)", "starting_structure": "a calculated one from the Open Quantum Materials Database"}, "values": {"magnetic_order": "antiferromagnetic", "kind_of_order_is_decided_in_this_method": true, "net_moment_μB_per_formula_unit": 0.0, "site_moments_μB": {"Fe": [3.91, -3.91], "O2": [0.23, -0.23], "O3": [0.07, -0.07]}, "list_of_orders": [{"order": "the ground state's order (spins opposed in none of the Fe–Fe pairs at 2.96 Å, half at 3.18 Å, all at 3.82 Å and all at 4.11 Å)", "energy_meV_per_magnetic_atom": -92}, {"order": "spins opposed in all of the Fe–Fe pairs at 2.96 Å, half at 3.18 Å, all at 3.82 Å and all at 4.11 Å", "energy_meV_per_magnetic_atom": -89}, {"order": "spins opposed in none of the Fe–Fe pairs at 2.96 Å, half at 3.18 Å, all at 3.82 Å and none at 4.11 Å", "energy_meV_per_magnetic_atom": -84}, {"order": "spins opposed in all of the Fe–Fe pairs at 2.96 Å, half at 3.18 Å, all at 3.82 Å and none at 4.11 Å", "energy_meV_per_magnetic_atom": -81}, {"order": "parallel spins", "energy_meV_per_magnetic_atom": 0}]}, "ground_state": {"method": "r²SCAN+U", "program": "dft", "energy_above_hull_meV_per_atom": 72}, "notes_on_the_results": {"notes": ["By their coarse meshes of k-points, the list's energies can be several meV off.", "Spins are parallel out to 2.97 Å, and opposed in half of the Fe–Fe pairs at 3.18 Å and in all at 3.80 Å. The pairs that O bridges at over 140° are Fe–O–Fe at 3.80 Å (146°), all opposed.", "This is the lowest state found from 14 collinear starts. The list's distances and energies, per Fe, are from rougher runs with fewer k-points, on the structure relaxed from parallel spins. With the two compared states relaxed and with the full k-points, this state lies 98 meV per Fe below parallel spins. The list leaves out further states, from −24 up.", "In its magnetic order, a distortion strains the crystal by up to 0.2%, which is averaged out in the structure that is given."]}}